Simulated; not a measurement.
{"formula": "PbICl", "space_group": "Pnma", "property": "Bader charges", "method": {"name": "r²SCAN+rVV10, with Bader's analysis of the density", "program": "our DFT code", "known_error": "In our tests on over 100 crystals, our DFT code's and VASP's mean charges of an element differed by 0.01 e in the median, and by about 0.3 e at most, in perchlorates, where our DFT code's match a calculation with all the electrons."}, "notes": ["A Bader charge is not an oxidation state: in a salt it's usually smaller, and in an alloy it also counts how the atoms share the space.", "Our own script averages the atoms' charges, and gives any maximum of the density on a bond between two like atoms of a non-metal or metalloid to those atoms.", "The values leave out spin–orbit coupling.", "The remaining notes are on the crystal's structure and ground state.", "Without spin–orbit coupling, the gap in r²SCAN+rVV10 of a halide of Tl or Pb is typically about 10% too narrow.", "With spin–orbit coupling a gap in r²SCAN+rVV10 is usually too narrow, so it needn't be nearer the real one than the gap without."], "caution": "The crystal's structure or ground state is in some doubt; see the notes after the results.", "values": {"mean_charges_e": {"Pb": 1.23, "I": -0.54, "Cl": -0.69}, "mean_basin_volumes_Å3": {"Pb": 23.9, "I": 40.5, "Cl": 25.9}}, "structure": {"cell": {"a": 8.177, "b": 4.59, "c": 9.634}, "sites": [["Pb", "4c", 0.2069, 0.25, 0.1237], ["I", "4c", 0.4689, 0.25, 0.8304], ["Cl", "4c", 0.3598, 0.25, 0.4405]], "relaxed_in": "r²SCAN+rVV10", "starting_structure": "a calculated one from the Materials Project"}, "ground_state": {"method": "r²SCAN+rVV10", "program": "our DFT code", "energy_above_hull_meV_per_atom": 0, "magnetic_order": "none"}, "notes_on_the_results": {"notes": ["The remaining notes are on the crystal's structure and ground state.", "Learned potentials relaxed some other structures of this formula and put them higher, and DFT didn't calculate them, so one may still be lower."]}, "run_times": {"this_property": ["Our DFT code, r²SCAN+rVV10 single point with Bader charges (12 atoms, 108 k-points): 31 s on 4 vCPUs (AMD EPYC)."]}}